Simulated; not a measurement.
{"formula": "LiAgCaBr4", "space_group": "Imma", "property": "spin–orbit splittings at the band edges", "method": {"name": "r²SCAN with spin–orbit coupling", "program": "dft", "known_error": "In our tests on 11 semiconductors with no atom heavier than tellurium, r²SCAN's split-off energies were typically 5% under the measured ones (in Carrier and Wei, arXiv:cond-mat/0403409), while its gaps are usually too narrow, and its spin splittings have had only one test against measurement (Sakano et al., arXiv:1205.3005)."}, "notes": ["The bands, and so the gap, were made self-consistent with spin–orbit coupling, with no atom moved.", "The crystal has an inversion, which with time reversal keeps every level twofold, so no band's spins are split.", "The remaining notes are on the crystal's structure and ground state.", "r²SCAN+rVV10 puts Cu's and Ag's filled d levels too high, so such a compound's gap is typically 1 to 2 eV too narrow, and can close."], "structure": {"cell": {"a": 7.974, "b": 8.517, "c": 11.414}, "sites": [["Li", "4c", 0.25, 0.25, 0.25], ["Ag", "4e", 0, 0.25, 0.6616], ["Ca", "4a", 0, 0, 0], ["Br", "8h", 0, 0.0339, 0.2491], ["Br", "8i", 0.2443, 0.25, 0.0026]], "relaxed_in": "r²SCAN+rVV10", "starting_structure": "a calculated one from the Alexandria database"}, "values": {"r²SCAN_gap_without_the_coupling_eV": 3.52, "r²SCAN_gap_with_the_coupling_eV": 3.46, "valence_top_at": "Γ", "conduction_bottom_at": "Γ", "valence_spin_splitting_meV": 0, "valence_spin_splitting_coefficient_α_eV_Å": 0, "conduction_spin_splitting_meV": 0, "conduction_spin_splitting_coefficient_α_eV_Å": 0}, "ground_state": {"method": "r²SCAN+rVV10", "program": "dft", "energy_above_hull_meV_per_atom": 22, "magnetic_order": "none"}, "notes_on_the_results": {"notes": ["Without the coupling, neither edge is a threefold level that lies clear of the other bands, so no split-off energy is given."]}, "run_times": {"this_property": ["r²SCAN single point, 2 runs (14 atoms): 5 s (3×3×3 k-mesh) and 10 s (5×5×5 k-mesh) on 4 vCPUs (AMD EPYC).", "r²SCAN single point with band energies (14 atoms, 3×3×3 k-mesh, bands at 53 k-points): 14 s on 16 vCPUs (Intel Xeon).", "r²SCAN single point with band energies (14 atoms, 3×3×3 k-mesh, bands at 5 k-points): 22 s on 4 vCPUs (Intel Xeon).", "r²SCAN+SOC single point with band energies (14 atoms, 3×3×3 k-mesh, with a search for the band edges over many further k-points): 7 s on 16 vCPUs (AMD EPYC).", "Together these used 8.1 vCPU-minutes."]}}